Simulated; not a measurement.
{"formula": "SrPdBi", "space_group": "P-6m2", "property": "orbital make-up of the electronic states", "method": {"name": "r²SCAN+rVV10, with Löwdin's projections of the states", "program": "our DFT code", "known_error": "In our tests on 61 crystals, our DFT code and VASP agreed within 0.05 eV on a centre and 1 point on a share nine times in ten, but another choice of orbitals often changes a share by 10 to 60% of itself, and typically moves a centre by 0.1 eV, or by 0.3 for an early metal's d and 0.7 for a metal's p."}, "notes": ["Our DFT code projects the states on free atoms' orbitals, made orthogonal by Löwdin's method, and our own script averages over energy, so counts and shares are approximate.", "A shell's centre is the mean energy of the middle 80% of its filled states, over all its element's atoms, and its marks are the means around their 10% and 90% points. Its count includes its share of the bonds, so a formally empty shell has one too.", "Energies are from the Fermi level, and states are counted down to −12 eV, or −17 for Bi 6s and Bi 6p. A shell may have gaps between its marks, so its centre is a mean and needn't be a level. Weight in a distant band can pull a mark far out, and the centre too.", "Densities of states are of both spins, and are converged to about 5%, except beside narrow peaks and in dips. Those at the Fermi level are averaged over about 0.1 eV, so beside a steep edge they take in its tail.", "The rest of the states lies in shells that aren't named, such as most elements' outer s, or in no orbital, as between the atoms. Most metals' empty p shells aren't projected on, so their neighbours' counts and shares take in part of that weight.", "The empty d shell of Sr is projected on for the shares, and not for the counts.", "The d shell of Sr is wide enough to take in part of the neighbours' states, so its weight at the Fermi level can be too high.", "These states are calculated without spin–orbit coupling, which would split Bi 6p."], "caution": "The crystal's structure or ground state is in some doubt; see the notes after the results.", "values": {"filled_shells": {"Pd 4d": {"electrons_per_atom": 9.5, "centre_eV": -2.57, "lower_mark_eV": -3.7, "upper_mark_eV": -1.4}, "Bi 6s": {"electrons_per_atom": 1.8, "centre_eV": -10.97, "lower_mark_eV": -11.3, "upper_mark_eV": -7.7}, "Bi 6p": {"electrons_per_atom": 4.1, "centre_eV": -2.39, "lower_mark_eV": -4.1, "upper_mark_eV": -0.5}}, "states_at_the_fermi_level_per_eV_per_atom": 0.45, "mean_states_per_eV_per_atom_in_ranges_from_the_fermi_level": {"−1.5 to 0 eV": 0.66, "−0.3 to 0 eV": 0.45, "0 to 0.3 eV": 0.45, "0 to 1.5 eV": 0.31}, "shares_at_the_fermi_level_percent": {"Bi 6p": 54, "Pd 4d": 20, "Sr 4d": 19, "Bi 6s": 1, "the rest": 6}, "states_at_the_fermi_level_per_eV_per_atom_of_its_element": {"Sr 4d": 0.25, "Pd 4d": 0.27, "Bi 6s": 0.016, "Bi 6p": 0.72}}, "structure": {"cell": {"a": 4.737, "c": 4.226}, "sites": [["Sr", "1a", 0, 0, 0], ["Pd", "1d", "1/3", "2/3", 0.5], ["Bi", "1f", "2/3", "1/3", 0.5]], "relaxed_in": "r²SCAN+rVV10", "starting_structure": "a calculated one from the Alexandria database"}, "ground_state": {"method": "r²SCAN+rVV10", "program": "our DFT code", "energy_above_hull_meV_per_atom": 24, "magnetic_order": "none"}, "notes_on_the_results": {"notes": ["Within 1.5 eV of the Fermi level the density of states, per eV and atom and averaged over about 0.1 eV, is highest (0.99) at −1.10 eV. Within 1.5 eV of the Fermi level it is lowest (0.18) at +0.85 eV.", "The remaining notes are on the crystal's structure and ground state.", "The crystal lies 24 meV per atom above another structure of this formula, one built by analogy with a form of CaPdBi, in space group Pnma."]}, "run_times": {"this_property": ["Our DFT code, r²SCAN+rVV10 single point with density of states, 2 runs (3 atoms, 9×9×9 k-mesh, 16×16×16 k-mesh for the density of states): 37 to 45 s each on 4 vCPUs (Intel Xeon).", "Of these, the runs added for the analysis of the shells (methods run: r²SCAN+rVV10) used 3.0 vCPU-minutes.", "Of these, the runs added for the analysis of the Fermi level (methods run: r²SCAN+rVV10) used 2.5 vCPU-minutes.", "A calculation may also rest on runs that weren't added for it."]}}